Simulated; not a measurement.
{"fragment": "SiCl2", "formula": "SiCl2", "face": "Rh(211)", "about": "Part of a network of reactions for the thermal atomic layer deposition of Rh on itself. The slab was cut from the crystal at rev-vdW-DF2's lattice (a = 3.811 Å), and is 8.4 Å thick, with its lowest 50% of atoms held. It has (111) terraces three atoms wide, between (100) steps. In rev-vdW-DF2's tests of this slab with Cl, CO and an adatom, a finer k-mesh than the energies' moved an energy of adsorption by up to 0.02 eV (1.3%), a wider cell (where the site was the same) by 0.006 eV (0.4%), and more held layers by 0.03 eV (1.7%), where the percentages are of those energies' mean size. The clean slab has no moment in rev-vdW-DF2, but r²SCAN+rVV10 has a magnetic state that is 2 meV an atom lower, which isn't used.", "method": "Plane-wave PAW DFT. rev-vdW-DF2 made the structures and vibrations, from starts that learned potentials proposed, and r²SCAN+rVV10, optB88-vdW and RPBE are single points on those structures. optB88-vdW is close kin to rev-vdW-DF2, so their agreement shows little, and RPBE has no dispersion, so it binds large fragments too weakly. A star marks what is adsorbed. Each fragment is alone in its cell on a clean face, where a film that grows is crowded and rough. Energies are electronic, with no zero-point energy unless they say so. The slab is Rh72, with its lowest 36 atoms held, in a cell of 1.07 nm² by 25 Å, with a dipole correction. Its k-mesh is 2×2 shifted for structures and 3×3 for energies, which are extrapolated from a Gaussian smearing of 0.2 eV. Each energy had a search for lower electronic states. rev-vdW-DF2's also tested for a magnet, and the other methods have spin only where it found one. Free molecules and solids were relaxed in rev-vdW-DF2 too, in cells and meshes of their own, and each method has one cutoff for them and the slab. Atoms count as bonded within 1.22 times the sum of their covalent radii plus 0.1 Å, and hollows of different stacking aren't told apart. Wavenumbers are with the slab held still, so by the reduced mass the stretch of a bond to one of its atoms is too low, by up to about half where that atom is much the lighter.", "search": "The learned potential PET-MAD relaxed 112 starts, which were made by docking it at random sites. It then tried 64 changes to the lowest. Another learned potential relaxed 144 more starts. DFT relaxed 5 of the proposed structures.", "known_errors": ["Against 9 binding energies of H, O and small molecules on Ru, Rh and Ir, derived from measurements, the mean absolute error was 0.33 eV (29% of the mean size) in rev-vdW-DF2, 0.49 (43%) in r²SCAN+rVV10, 0.33 (29%) in optB88-vdW and 0.29 (25%) in RPBE. In rev-vdW-DF2, all of them were too strong. RPBE's error is mostly that of NH₃ and two alkanes, which it binds too weakly or not at all. In rev-vdW-DF2, 7 differences between them of over 0.2 eV (0.61 on average) were 25% off, and 100% had the right sign. So rev-vdW-DF2 missed our pass mark (0.2 eV and 25%, with differences under 50% off and 85% right in sign). Trends between faces are barely tested. No measured case had a halogen, a precursor or a large ligand, or was on Mo or a compound.", "A random 75 early fragments were searched again, about three times as hard and from another seed. In rev-vdW-DF2 that found a state over 0.1 eV lower (3% of a mean formation energy) in 6 of them, by at most 0.8 eV. The larger ones among them had had about 50 to 65 starts on PET-MAD, where later ones have 112."], "first_starts_that_became_something_else_on_PET-MAD": {"SiCl* + Cl*": 62, "2 Cl* + Si*": 2}, "adsorption_energy_eV": {"reaction": "SiCl2(g) → SiCl2*", "rev-vdW-DF2": -3.87, "r²SCAN+rVV10": -4.5, "optB88-vdW": -3.71, "RPBE": -2.81, "range": "1.69 eV, 45% of their mean size (0.79 eV without RPBE)", "signs": "agree"}, "formation_energy_eV": {"reaction": "2 HCl(g) + SiH4(g) → SiCl2* + 3 H2(g)", "rev-vdW-DF2": -4.06, "r²SCAN+rVV10": -4.42, "optB88-vdW": -3.96, "RPBE": -2.89, "range": "1.53 eV, 40% of their mean size (0.46 eV without RPBE)", "signs": "agree"}, "desorption": {"about": "Whole, by detailed balance with an ideal gas, assuming that every collision sticks with no barrier, on 15 sites a nm². It may react sooner. The adsorbate's atoms vibrate harmonically on a rigid slab, with imaginary modes and those under 50 cm⁻¹ raised to that, which understates the entropy of what is loosely bound.", "°C": [200, 300, 400], "rev-vdW-DF2_zero_point_change_on_adsorbing_eV": 0.03, "free_energy_of_adsorption_at_10_Pa_eV": {"rev-vdW-DF2": [-2.56, -2.3, -2.05], "r²SCAN+rVV10": [-3.2, -2.94, -2.69], "optB88-vdW": [-2.41, -2.15, -1.89], "RPBE": [-1.51, -1.25, -0.99]}, "log10_rate_constant_per_s": {"rev-vdW-DF2": [-23.4, -16.4, -11.5], "r²SCAN+rVV10": [-30.2, -22.0, -16.3], "optB88-vdW": [-21.7, -15.0, -10.3], "RPBE": [-12.1, -7.1, -3.6], "range": [18.1, 14.9, 12.7], "range_without_RPBE": [8.5, 7.0, 6.0]}}, "in_rev-vdW-DF2": {"bonded": "Cl to 1 Rh (×2); Si to 5 Rh", "bonds_to_the_slab_Å": {"Cl1–Rh(s)": [2.46], "Si2–Rh(s)": [2.42, 2.43, 2.43, 2.58, 2.58], "Cl3–Rh(s)": [2.47]}, "own_bonds_Å": {"Cl1–Si2": 2.28, "Si2–Cl3": 2.28}, "bader_charge_e": 0.19, "bader_charges_e": {"Cl1": -0.57, "Si2": 1.32, "Cl3": -0.57}, "work_function_eV": {"clean": 5.15, "with_it": 5.29}, "d_band_centre_of_the_bonded_atoms_when_clean_eV": -1.76, "largest_move_of_a_slab_atom_Å": 0.18, "wavenumbers_cm-1": "54 86 88 143 157 187 214 307 359", "structure_Å": "Cl1 0.00 0.00 2.02; Si2 -0.85 1.51 0.55; Cl3 -2.51 2.05 2.02; Rh(s) -1.14 -1.01 0.09; Rh(s) -1.91 2.42 -1.44; Rh(s) 0.24 0.66 -1.44; Rh(s) 0.51 3.19 -0.55; Rh(s) -3.27 0.73 0.09"}, "doubts": ["Some of these results are doubtful; see the notes after them."], "notes_on_the_results": {"doubts": ["In DFT 4 of its 5 starts didn't stay whole, and the lowest of those became SiCl* + Cl*, so this minimum may be a high and short-lived one, whose energy is no guide to how strongly the face binds it."]}, "run_times": ["a search for a fragment's poses with the learned potential PET-MAD (75 atoms): 360 s on 16 vCPUs (AMD EPYC).", "relaxations with a learned potential, and not DFT (75 atoms): 24 s on one shared H100.", "rev-vdW-DF2 relaxation of a slab, 6 runs (72 to 75 atoms): 34 to 411 s each on 16 vCPUs (AMD EPYC, Intel Xeon).", "rev-vdW-DF2 single point on a slab, with a search for lower electronic states, 3 runs (72 to 75 atoms): 25 to 363 s each on 16 vCPUs (AMD EPYC).", "r²SCAN+rVV10 single point on a slab, with a search for lower electronic states, 2 runs (72 to 75 atoms): 122 to 165 s each on 16 vCPUs (AMD EPYC).", "optB88-vdW single point on a slab, with a search for lower electronic states, 2 runs (72 to 75 atoms): 38 to 153 s each on 16 vCPUs (AMD EPYC, Intel Xeon).", "RPBE single point on a slab, with a search for lower electronic states, 2 runs (72 to 75 atoms): 29 to 53 s each on 16 vCPUs (AMD EPYC).", "rev-vdW-DF2 force constants of an adsorbate by finite differences in the DFT code (75 atoms): 280 s on 16 vCPUs (AMD EPYC)."]}